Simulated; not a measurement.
{"material": "amorphous Sb₃₇Ge₆Te₅₇", "family": "selector and phase-change alloys", "design": {"base": "Te", "second": "Ge", "second_percent": 6, "third": "Sb", "third_percent": 37, "fourth": null, "fourth_percent": 0}, "nominal_atomic_percent": {"Ge": 6.0, "Sb": 37.0, "Te": 57.0}, "method": "One cell of this glass, which learned potentials quenched from the melt and DFT then relaxed. One cell's values scatter about the glass's. The melts were cooled under a load, which was chosen to bring six trial glasses near their measured densities. So fast a quench leaves more disorder than a real glass has, and the composition may really crystallise or unmix. The cells were relaxed in r²SCAN+rVV10 at one k-point, without spin, first by VASP and then more tightly by our DFT code, which moved this cell's atoms by up to 0.76 Å. The density, the neighbours, the spectrum and HSE06's levels are our DFT code's, of the cells as it left them. The moduli, the formation energy and any dielectric constant are VASP's, of the cells as VASP had left them. A cell counts as relaxed if no force is over 0.15 eV/Å. A learned potential proposes how the ions follow a strain or a field, and directions in which it slides are pinned. That can leave one cell's modulus a fifth too high. The moduli are Voigt's averages, an upper bound. Neighbours are counted within 0.4 Å of the sum of their covalent radii but not across four-membered rings, and their means are over the atoms. The mean bond length averages each kind of bond's median. The formation energy is from the elements' crystals and molecules, whose runs had their own cutoff and k-meshes, with no correction. The electrons' responses are plain r²SCAN's. The spectrum is our DFT code's, of independent electrons on a 2×2×2 mesh, with the empty bands raised by HSE06's shift. Tauc's line is fitted where α is 100,000 to 400,000 per cm. The index is at 1550 nm, from that spectrum alone. The index leaves out the defects' absorption, below the Tauc gap or under 0.25 eV in r²SCAN. From that cut up to the foot of the range of Tauc's fit, or to 0.2 eV above the cut if that is higher, ε₂ is capped by a curve of Tauc's form, (1 − cut/E)², which is scaled to meet the spectrum there, so that ε₂ falls to zero with no step. That shape is a choice. The cut, and the share of ε₂ that the cap keeps, are the whole glass's. A nearly gapless cell's index can be a fifth from the others'. In plain r²SCAN this cell's gap is 0.44 eV at Γ, but 0.33 eV on the spectrum's mesh, so a gap at Γ overstates its band gap.", "check_against_measurements": {"summary": "Against measurements on chalcogenide films and glasses, this method's mean error, and its root-mean-square error in a change, were: density 3% low and 4% (32 cases, and 1 with no value); Young's modulus 14% low and 20% (32 cases); index 7% high and 11% (18 cases); dielectric constant κ 4% high and 24% (8 cases, and 2 with no value); Tauc gap 22% low and 29% (27 cases). Over amorphous materials of all sorts, they were 1% high and 2% for 50 bond lengths, and 1% high and 13% for 53 coordination numbers. Between like materials the Tauc gap did no better than predicting no change. There were too few cases to judge dielectric constant κ. No formation energy or thermal conductivity was compared. The check didn't have the cap on the spectrum, or our DFT code's relaxation, spectra and levels, so the errors with those are untested.", "properties": {"density": {"bar": "met", "least_change_taken_as_resolved": "10%"}, "Young's modulus": {"bar": "missed, with an error in a change of 20%, against a bar of 13% and 44% for predicting no change", "least_change_taken_as_resolved": "22%"}, "refractive index": {"bar": "missed, with an error in a change of 11%, against a bar of 3.5% and 22% for predicting no change", "least_change_taken_as_resolved": "13%"}, "mean bond length": {"bar": "missed, with an error in a change of 2.7% among films, against a bar of 2% and 22% for predicting no change", "least_change_taken_as_resolved": "4%"}, "mean coordination number": {"bar": "missed, with an error in a change of 13% (15% among films), against a bar of 10% and 69% for predicting no change", "least_change_taken_as_resolved": "17%"}}, "failed": {"Tauc gap, between like materials": "an error in a change of 29%, against a bar of 9% and 24% for predicting no change"}}, "atoms_in_the_cell": {"Ge": 6, "Sb": 38, "Te": 58}, "density_g_per_cm3": 5.818, "youngs_modulus_gpa": null, "mean_coordination": 2.647, "mean_bond_length_angstrom": 2.86, "formation_energy_ev_per_atom": 0.015, "refractive_index": 4.907, "tauc_gap_ev": 0.715, "bulk_modulus_gpa": null, "shear_modulus_gpa": null, "hse06_gap_between_levels_at_gamma_ev": 0.667, "failures": ["It gave no response to a field. As VASP had left it, its gap in r²SCAN is under 0.25 eV, which is too narrow for a finite field."], "structure_from_the_learned_potential": {"cubic_cell_side_angstrom": 14.994, "positions_angstrom": {"Ge": [[7.541, 7.123, 14.908], [10.518, 7.182, 2.935], [14.457, 0.315, 10.738], [9.622, 10.243, 12.776], [14.137, 0.103, 13.165], [8.764, 14.046, 12.975]], "Sb": [[5.261, 11.157, 0.297], [12.193, 0.633, 7.134], [3.956, 4.152, 8.224], [4.499, 10.332, 5.551], [11.766, 14.971, 0.891], [7.89, 14.359, 1.74], [5.229, 3.774, 2.394], [6.776, 10.703, 7.425], [8.439, 10.302, 2.741], [2.66, 8.655, 7.081], [8.197, 13.284, 5.986], [12.796, 4.133, 4.76], [6.206, 8.261, 8.97], [0.546, 11.126, 4.671], [2.05, 2.733, 12.88], [3.699, 13.503, 11.9], [4.813, 6.697, 11.827], [9.754, 14.733, 3.935], [0.991, 1.79, 1.891], [11.072, 9.689, 6.213], [4.396, 2.431, 4.897], [3.135, 7.001, 0.3], [1.133, 11.788, 0.182], [9.486, 3.452, 2.699], [14.391, 7.351, 6.097], [12.483, 5.428, 9.358], [0.608, 2.632, 10.187], [0.732, 1.448, 5.93], [11.413, 11.843, 9.886], [8.818, 6.142, 10.977], [10.767, 2.621, 12.018], [6.218, 1.841, 13.394], [11.838, 6.403, 13.928], [12.283, 11.159, 1.292], [3.48, 6.035, 2.989], [0.59, 9.029, 1.112], [5.962, 0.515, 8.457], [0.191, 8.921, 10.09]], "Te": [[8.225, 9.055, 5.5], [13.686, 9.204, 13.838], [13.422, 9.067, 2.911], [2.112, 8.922, 3.811], [8.413, 6.754, 8.147], [2.881, 9.651, 9.729], [13.467, 1.545, 3.723], [5.178, 5.292, 14.271], [2.387, 4.337, 5.763], [11.653, 6.693, 6.362], [14.477, 14.018, 6.762], [0.701, 5.349, 14.975], [6.066, 13.992, 13.807], [0.967, 4.678, 2.738], [12.063, 5.112, 2.097], [2.61, 1.271, 8.288], [5.819, 8.573, 1.573], [3.783, 1.99, 0.798], [1.044, 13.304, 10.076], [14.754, 11.423, 11.801], [3.361, 10.653, 13.218], [13.624, 3.103, 7.664], [2.385, 5.34, 11.239], [7.398, 1.54, 3.658], [5.216, 12.857, 9.589], [10.004, 3.834, 9.519], [5.52, 14.343, 5.938], [8.069, 1.25, 11.29], [13.411, 4.102, 11.746], [6.471, 12.16, 3.403], [14.246, 13.12, 2.104], [4.18, 1.603, 11.392], [10.792, 11.828, 3.656], [14.209, 10.025, 7.042], [3.274, 12.289, 1.934], [4.812, 6.83, 6.956], [13.181, 2.101, 14.604], [9.107, 11.859, 0.012], [8.021, 5.869, 2.878], [8.749, 12.112, 10.871], [11.971, 0.155, 9.99], [9.522, 4.659, 13.701], [10.204, 3.301, 5.456], [11.58, 7.648, 11.333], [8.725, 0.099, 8.106], [7.412, 8.694, 12.48], [12.207, 13.347, 13.546], [10.247, 8.289, 0.402], [0.644, 7.448, 12.536], [9.333, 1.264, 0.023], [1.54, 14.836, 14.123], [0.468, 6.281, 8.502], [11.096, 12.519, 7.157], [6.318, 3.414, 6.858], [2.649, 12.324, 6.253], [6.285, 4.61, 10.684], [2.309, 0.228, 3.833], [10.444, 9.319, 8.947]]}}, "structure_relaxed_by_dft": {"cubic_cell_side_angstrom": 15.265, "positions_angstrom": {"Ge": [[7.635, 7.317, 15.224], [10.762, 7.443, 3.009], [14.719, 0.218, 11.008], [9.902, 10.231, 13.369], [14.471, 0.03, 13.452], [8.274, 14.496, 13.022]], "Sb": [[5.465, 11.364, 0.019], [12.185, 0.665, 7.484], [3.832, 3.851, 8.293], [3.989, 10.755, 5.64], [11.809, 14.991, 0.754], [7.846, 14.466, 1.839], [5.356, 4.179, 2.492], [7.534, 10.752, 7.819], [8.791, 10.503, 2.485], [2.635, 8.747, 7.245], [8.22, 13.474, 5.893], [13.068, 4.341, 4.99], [6.22, 8.466, 9.22], [0.041, 11.519, 4.947], [2.152, 2.701, 12.9], [3.752, 13.707, 12.04], [5.031, 6.684, 11.945], [9.72, 15.106, 3.922], [1.335, 2.067, 1.788], [11.089, 9.805, 6.509], [4.624, 2.529, 4.812], [3.211, 7.238, 0.253], [1.325, 12.041, 0.134], [9.956, 3.667, 2.555], [14.425, 7.655, 6.494], [12.724, 5.378, 9.588], [0.604, 2.522, 10.35], [0.564, 1.531, 5.794], [11.553, 12.211, 9.96], [9.137, 6.283, 11.389], [11.215, 2.747, 12.473], [6.372, 2.59, 13.068], [12.251, 6.651, 14.098], [12.751, 11.162, 1.517], [3.563, 6.382, 2.979], [0.826, 9.259, 0.965], [5.946, 0.173, 8.544], [0.051, 8.922, 10.275]], "Te": [[8.399, 9.202, 5.615], [14.275, 9.132, 14.03], [13.951, 8.972, 2.863], [1.932, 9.62, 3.98], [8.35, 6.737, 8.655], [2.745, 9.7, 9.853], [13.819, 1.929, 3.688], [5.393, 5.556, 14.536], [2.599, 4.376, 5.814], [11.708, 6.93, 6.766], [14.47, 14.462, 6.752], [0.864, 5.564, 15.232], [5.872, 14.333, 14.055], [1.146, 4.84, 2.83], [12.371, 5.377, 2.263], [2.501, 1.226, 8.466], [5.943, 8.804, 1.571], [4.065, 2.281, 0.873], [0.924, 13.464, 10.257], [15.067, 11.441, 11.992], [3.376, 10.942, 13.343], [13.74, 3.124, 7.82], [2.678, 5.313, 11.231], [7.557, 1.653, 3.417], [5.278, 12.865, 9.814], [10.209, 3.907, 9.946], [5.552, 14.414, 5.922], [8.107, 1.187, 11.282], [13.701, 4.183, 12.067], [6.704, 12.185, 3.36], [14.781, 13.061, 2.411], [4.269, 1.601, 11.41], [11.086, 11.841, 3.711], [14.143, 10.172, 7.828], [3.57, 12.538, 1.746], [4.894, 7.049, 7.195], [13.313, 1.905, 14.911], [9.233, 12.069, 0.098], [8.413, 6.011, 2.861], [9.061, 12.422, 11.518], [12.176, 0.125, 10.325], [9.987, 4.701, 14.15], [10.442, 3.404, 5.353], [11.795, 7.815, 11.509], [8.702, 15.077, 8.215], [7.583, 8.906, 12.822], [12.774, 13.343, 13.894], [10.609, 8.466, 0.403], [0.978, 7.166, 12.66], [9.458, 0.81, 14.875], [1.651, 15.264, 14.311], [0.35, 6.299, 8.632], [11.254, 12.868, 7.267], [6.291, 3.241, 7.032], [2.2, 12.786, 6.299], [6.669, 4.571, 10.97], [2.188, 0.274, 3.801], [9.904, 9.849, 9.237]]}}, "structure_as_vasp_had_left_it": {"cubic_cell_side_angstrom": 15.194, "positions_angstrom": {"Ge": [[7.532, 7.237, 15.187], [10.849, 7.324, 2.932], [14.663, 0.212, 10.928], [9.834, 10.164, 13.143], [14.417, 0.022, 13.374], [8.347, 14.216, 13.182]], "Sb": [[5.367, 11.526, 0.054], [12.162, 0.633, 7.422], [3.869, 3.852, 8.334], [4.275, 10.65, 5.699], [11.857, 15.101, 0.855], [7.882, 14.376, 1.795], [5.42, 4.164, 2.502], [6.799, 10.763, 7.492], [8.544, 10.43, 2.537], [2.629, 8.714, 7.17], [8.192, 13.358, 5.948], [13.082, 4.331, 4.853], [6.093, 8.416, 9.169], [0.22, 11.402, 4.959], [2.132, 2.7, 12.916], [3.677, 13.599, 11.983], [5.0, 6.721, 11.889], [9.739, 14.903, 3.921], [1.344, 2.028, 1.865], [10.814, 9.745, 6.337], [4.791, 2.435, 4.851], [3.139, 7.267, 0.291], [1.176, 11.914, 0.251], [9.902, 3.594, 2.46], [14.327, 7.662, 6.372], [12.604, 5.331, 9.418], [0.606, 2.545, 10.333], [0.688, 1.499, 5.89], [11.734, 11.967, 9.755], [9.086, 6.348, 11.331], [11.117, 2.772, 12.356], [6.422, 2.64, 13.05], [12.214, 6.848, 13.978], [12.518, 10.972, 1.366], [3.594, 6.37, 2.991], [0.782, 9.15, 1.218], [6.025, 0.125, 8.704], [15.182, 8.897, 10.184]], "Te": [[8.14, 9.119, 5.467], [14.107, 9.242, 14.062], [13.637, 8.907, 2.956], [2.017, 9.433, 3.898], [8.347, 6.845, 8.572], [2.707, 9.666, 9.801], [13.858, 1.835, 3.705], [5.292, 5.515, 14.496], [2.642, 4.241, 5.816], [11.604, 6.895, 6.505], [14.441, 14.309, 6.696], [0.815, 5.557, 15.169], [5.792, 14.315, 14.045], [1.172, 4.787, 2.835], [12.383, 5.241, 2.109], [2.537, 1.181, 8.496], [5.88, 8.754, 1.59], [4.126, 2.228, 0.93], [0.952, 13.363, 10.164], [14.907, 11.414, 11.883], [3.402, 10.943, 13.228], [13.716, 3.156, 7.751], [2.59, 5.357, 11.235], [7.584, 1.63, 3.445], [5.528, 12.721, 9.919], [10.098, 3.874, 9.833], [5.567, 14.478, 5.991], [8.137, 1.058, 11.386], [13.597, 4.266, 11.929], [6.534, 12.231, 3.363], [14.622, 12.907, 2.4], [4.281, 1.665, 11.418], [10.918, 11.82, 3.614], [14.069, 10.174, 7.75], [3.412, 12.53, 1.818], [4.767, 6.871, 7.209], [13.357, 2.005, 14.783], [9.117, 12.027, 0.063], [8.363, 5.942, 2.802], [9.212, 12.283, 11.302], [12.136, 0.086, 10.249], [9.908, 4.749, 14.029], [10.467, 3.344, 5.246], [11.62, 8.092, 11.458], [8.771, 14.889, 8.28], [7.499, 8.793, 12.709], [12.64, 13.362, 13.913], [10.439, 8.473, 0.436], [0.98, 7.241, 12.662], [9.447, 0.888, 14.909], [1.683, 15.117, 14.199], [0.32, 6.298, 8.518], [11.274, 12.808, 7.08], [6.355, 3.25, 7.105], [2.412, 12.674, 6.297], [6.661, 4.6, 10.925], [2.325, 0.294, 3.877], [9.809, 9.904, 9.061]]}}, "notes_on_the_results": {"why_null": "Values of youngs_modulus_gpa, bulk_modulus_gpa and shear_modulus_gpa that aren't known to be sound are left out."}, "run_times": ["melt and quench on a learned NEP in LAMMPS, and an anneal on PET-MAD-S 1.6, 6 runs (98 to 102 atoms): 1,286 to 1,448 s each on 4 vCPUs (AMD EPYC).", "r²SCAN+rVV10 relaxation in our DFT code, 5 runs (98 to 102 atoms): 82 to 174 s each on 8 vCPUs (AMD EPYC).", "r²SCAN optical spectrum and HSE06 levels in our DFT code, 5 runs (98 to 102 atoms): 124 to 250 s each on 16 vCPUs (AMD EPYC)."]}